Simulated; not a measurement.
{"formula": "Sc2Rh4GaSn", "space_group": "R-3m", "property": "orbital make-up of the electronic states", "method": {"name": "r²SCAN, with Löwdin's projections of the states", "program": "our DFT code", "known_error": "In our tests on 61 crystals, our DFT code and VASP agreed within 0.05 eV on a centre and 1 point on a share nine times in ten, but another choice of orbitals often changes a share by 10 to 60% of itself, and typically moves a centre by 0.1 eV, or by 0.3 for an early metal's d and 0.7 for a metal's p."}, "notes": ["Our DFT code projects the states on free atoms' orbitals, made orthogonal by Löwdin's method, and our own script averages over energy, so counts and shares are approximate.", "A shell's centre is the mean energy of the middle 80% of its filled states, over all its element's atoms, and its marks are the means around their 10% and 90% points. Its count includes its share of the bonds, so a formally empty shell has one too.", "Energies are from the Fermi level, and states are counted down to −12 eV, or −17 for Sc 3d, Ga 4s, Ga 4p, Sn 5s and Sn 5p. A shell may have gaps between its marks, so its centre is a mean and needn't be a level. Weight in a distant band can pull a mark far out, and the centre too.", "Densities of states are of both spins, and are converged to about 5%, except beside narrow peaks and in dips. Those at the Fermi level are averaged over about 0.1 eV, so beside a steep edge they take in its tail.", "The rest of the states lies in shells that aren't named, such as most elements' outer s, or in no orbital, as between the atoms. Most metals' empty p shells aren't projected on, so their neighbours' counts and shares take in part of that weight.", "The d shell of Sc is wide enough to take in part of the neighbours' states, so its weight in the filled states and at the Fermi level can be too high.", "These states are calculated without spin–orbit coupling, which would split Sn 5p."], "caution": "The crystal's structure or ground state is in some doubt; see the notes after the results.", "structure": {"cell": {"a": 4.452, "c": 21.837}, "sites": [["Sc", "6c", 0, 0, 0.2523], ["Rh", "6c", 0, 0, 0.1226], ["Rh", "6c", 0, 0, 0.3732], ["Ga", "3a", 0, 0, 0], ["Sn", "3b", 0, 0, 0.5]], "relaxed_in": "r²SCAN", "starting_structure": "a calculated one from the Alexandria database"}, "values": {"filled_shells": {"Sc 3d": {"electrons_per_atom": 1.8, "centre_eV": -3.07, "lower_mark_eV": -5.9, "upper_mark_eV": -0.9}, "Rh 4d": {"electrons_per_atom": 8.4, "centre_eV": -3.08, "lower_mark_eV": -4.8, "upper_mark_eV": -1.8}, "Ga 4s": {"electrons_per_atom": 1.2, "centre_eV": -7.59, "lower_mark_eV": -8.5, "upper_mark_eV": -2.8}, "Ga 4p": {"electrons_per_atom": 2.3, "centre_eV": -3.78, "lower_mark_eV": -5.5, "upper_mark_eV": -1.2}, "Sn 5s": {"electrons_per_atom": 1.3, "centre_eV": -8.97, "lower_mark_eV": -10.0, "upper_mark_eV": -3.8}, "Sn 5p": {"electrons_per_atom": 2.8, "centre_eV": -4.31, "lower_mark_eV": -5.8, "upper_mark_eV": -1.2}}, "states_at_the_fermi_level_per_eV_per_atom": 0.71, "mean_states_per_eV_per_atom_in_ranges_from_the_fermi_level": {"−1.5 to 0 eV": 0.28, "−0.3 to 0 eV": 0.38, "0 to 0.3 eV": 0.89, "0 to 1.5 eV": 0.59}, "shares_at_the_fermi_level_percent": {"Rh 4d": 60, "Sc 3d": 13, "Sn 5p": 11, "Ga 4p": 7, "the rest": 9}, "states_at_the_fermi_level_per_eV_per_atom_of_its_element": {"Sc 3d": 0.38, "Rh 4d": 0.85, "Ga 4s": 0.016, "Ga 4p": 0.39, "Sn 5s": 0.015, "Sn 5p": 0.62}}, "ground_state": {"method": "r²SCAN", "program": "our DFT code", "energy_above_hull_meV_per_atom": 26, "magnetic_order": "ferromagnetic", "kind_of_order_is_decided_in_this_method": false}, "notes_on_the_results": {"notes": ["Within 1.5 eV of the Fermi level the density of states, per eV and atom and averaged over about 0.1 eV, is highest (0.94) at +0.10 eV. It stays above half of that from −0.13 to +0.47 eV. Within 1.5 eV of the Fermi level it is lowest (0.096) at −0.60 eV.", "The remaining notes are on the crystal's structure and ground state.", "DFT often gives a metal weak moments that the real one lacks, so this one's may not be real."]}, "run_times": {"this_property": ["Our DFT code, r²SCAN single point with density of states, 3 runs (8 atoms, 17×17×17 k-mesh for the density of states, spin-polarised): from 69 s (9×9×9 k-mesh) to 2.7 min (14×14×14 k-mesh) on 16 vCPUs (AMD EPYC), summing to 5.1 min."]}}